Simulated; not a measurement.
{"formula": "Sr2Pt2In3", "space_group": "C2/m", "property": "Bader charges", "method": {"name": "r²SCAN, with Bader's analysis of the density", "program": "our DFT code", "known_error": "In our tests on over 100 crystals, our DFT code's and VASP's mean charges of an element differed by 0.01 e in the median, and by about 0.3 e at most, in perchlorates, where our DFT code's match a calculation with all the electrons."}, "notes": ["Sites are numbered by element in the order of the structure's list, and are given only where an element's atoms differ by 0.05 e or more.", "A Bader charge is not an oxidation state: in a salt it's usually smaller, and in an alloy it also counts how the atoms share the space.", "Our own script averages the atoms' charges, and gives any maximum of the density on a bond between two like atoms of a non-metal or metalloid to those atoms.", "Electrons between the atoms, as in an electride, count as an atom's unless the density has a maximum there.", "The values leave out spin–orbit coupling."], "values": {"mean_charges_e": {"Sr": 1.35, "Pt": -1.47, "In": 0.08}, "charges_of_unlike_sites_e": {"In1": 0.2, "In2": 0.02}, "mean_basin_volumes_Å3": {"Sr": 20.0, "Pt": 29.3, "In": 25.1}}, "structure": {"cell": {"a": 11.166, "b": 4.464, "c": 7.817, "beta": 116.81}, "sites": [["Sr", "4i", 0.3568, 0, 0.2219], ["Pt", "4i", 0.3665, 0, 0.7942], ["In", "2a", 0, 0, 0], ["In", "4i", 0.1391, 0, 0.4432]], "relaxed_in": "r²SCAN", "starting_structure": "a calculated one from the Alexandria database"}, "ground_state": {"method": "r²SCAN", "program": "our DFT code", "energy_above_hull_meV_per_atom": 52, "magnetic_order": "none"}, "run_times": {"this_property": ["Our DFT code, r²SCAN single point with Bader charges (7 atoms, 525 k-points): 11 s on 16 vCPUs (AMD EPYC)."]}}